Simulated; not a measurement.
{"formula": "Cs4PoO5", "space_group": "I4", "property": "electric field gradients and quadrupole couplings", "method": {"name": "r²SCAN", "program": "dft", "known_error": "In our tests on 74 crystals, 83 quadrupole couplings of various elements lay typically 10% from the measured ones, and within 25% four times in five, though small ones can be far off."}, "notes": ["The gradients are for atoms at rest. Vzz is the tensor's principal value of largest size. A coupling is the size of eQVzz/h, for the isotope's tabulated quadrupole moment Q (Stone, IAEA, INDC(NDS)-0833, 2021). A site's number counts its element's sites in the structure's order.", "Spin–orbit coupling is left out, which can move the gradients at and beside Po. In our tests it moved some heavy elements' by next to nothing, and Bi's in Bi₂Se₃ by over half.", "We haven't compared a gradient at Po with measurement, so the known error doesn't cover it.", "The remaining notes are on the crystal's structure and ground state.", "Nearly all the compounds of Po from which the hull is built are copies of like elements' compounds, so a missing competing phase is likelier than usual."], "caution": "Some of these results are doubtful; see the notes after them.", "structure": {"cell": {"a": 8.956, "c": 6.158}, "sites": [["Cs", "8c", 0.0945, 0.3004, 0], ["Po", "2a", 0, 0, 0.4679], ["O", "2a", 0, 0, 0.1473], ["O", "8c", 0.0746, 0.211, 0.5268]], "relaxed_in": "r²SCAN", "starting_structure": "a guess, made by putting other elements into another crystal's structure, with its cell estimated from like compounds, by learned potentials and a fit to DFT's volumes"}, "values": {"sites": {"Cs": {"Vzz_1e21_V_per_m2": -11.9, "asymmetry": 0.83, "isotope": "133Cs", "quadrupole_coupling_size_MHz": 0.99, "highest_NQR_line_MHz": 0.196}, "Po": {"Vzz_1e21_V_per_m2": 6.5, "asymmetry": 0.0}, "O1": {"Vzz_1e21_V_per_m2": 13.8, "asymmetry": 0.0, "Vzz_axis": "along c (towards a neighbouring Po)", "isotope": "17O", "quadrupole_coupling_size_MHz": 8.52, "highest_NQR_line_MHz": 2.56}, "O2": {"Vzz_1e21_V_per_m2": 15.1, "asymmetry": 0.31, "Vzz_axis": "towards a neighbouring Po", "isotope": "17O", "quadrupole_coupling_size_MHz": 9.32, "highest_NQR_line_MHz": 2.75}}}, "ground_state": {"method": "r²SCAN", "program": "dft", "energy_above_hull_meV_per_atom": 0, "magnetic_order": "none"}, "notes_on_the_results": {"notes": ["By Löwdin's projections, O1's p orbital along the axis of Vzz holds 1.42 electrons, and the two across it 1.77 each on average; O2's p orbital along the axis of Vzz holds 1.39 electrons, and the two across it 1.78 each on average. These counts move charge from anions to cations, so they compare only between sites with like neighbours, and to about 0.03 electron. In our tests such counts followed large changes of a gradient, but not always those of about 10%.", "Where the asymmetry is near 1, Vzz's sign and axis say little.", "The remaining notes are on the crystal's structure and ground state.", "Spin–orbit coupling narrows the gap in r²SCAN little, if at all. In our tests on such compounds of Pb, Bi or Po, that gap was typically 20 to 30% narrower than HSE06's, which may itself be too wide."]}, "run_times": {"this_property": ["r²SCAN single point with electric field gradients (10 atoms, 192 k-points): 16 s on 4 vCPUs (Intel Xeon).", "r²SCAN single point (10 atoms, 192 k-points): 31 s on 4 vCPUs (Intel Xeon).", "Together these used 3.1 vCPU-minutes."]}}